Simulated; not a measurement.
{"material": "amorphous SiO₂/largely crystalline HfO₂ with an oxide layer of 75% Dy and 25% Ti", "family": "dipole layers between amorphous silica and largely crystalline hafnia", "design": {"dopant": "Dy", "codopant": "Ti", "share": 25}, "added_cations_1e14_per_cm2": {"Dy": 5.44, "Ti": 1.81}, "method": "Learned potentials made this structure. NEP89 quenched the two films, and PET-MAD relaxed them, and then, with every mass set to 25 u, melted the middle of the stack at 5000 K, held it at 3200 K for 4.5 ps, cooled it to 1400 K in 9 ps and then to 100 K, and relaxed it. r²SCAN in our DFT code at 500 eV (PAW, Γ point, dipole correction) then relaxed it for up to 12 steps, towards 0.12 eV/Å. Atoms tagged 0 stayed where the potentials put them, and those tagged 2 moved as one body. The undoped stacks' and crystalline oxides' values were calculated beforehand in our DFT code, with the same PAW files. A threshold shift is the vacuum step of a blank, which is the same stack with a layer of HfO₂, less this stack's. The learned potential is poor for open 4f shells, so it melted Y in place of Dy, and only the DFT relaxation tells the two apart. There Dy is trivalent, with its 4f electrons held in the core, so their levels are left out of the gap.", "check_against_measurements": "This method missed its check: for six elements, differences between mean shifts were 0.32 V off, where 0.25 was allowed and predicting no change gives 0.44. That supports a large change's direction, and not its size. The other quantities are unchecked. Measured with Dy alone, in other stacks: about −0.25 V from a 1 nm cap, of which an unknown share reached the interface (Van Elshocht et al., Journal of Vacuum Science and Technology B 27, 209, 2009). Measured with Ti alone, in other stacks: about +0.25 V for 1 nm of its oxide (Maeng et al., Applied Physics Letters 96, 082905, 2010).", "limits": "There is no silicon channel, gate metal or fixed charge, and the layer was put at the interface by hand. The potentials have no explicit long-range electrostatics. PET-MAD's energies favour large dipoles more than r²SCAN's do, so it probably exaggerates differences between layers. The slab's free faces can set its gap. The melt's height is fixed by an assumed volume for each oxide, which the added thickness mostly repeats.", "note": "This is one small glass. Its step scatters from glass to glass by 0.6 to 1.2 V, depending on the layer, so only the mean of many is a prediction. A state's shares are as our DFT code divides it among the atoms, and another division would give other shares.", "caution": "Some of these results are doubtful; see the notes after them.", "zero_of_the_shifts": "The blank only adds HfO₂ to HfO₂, which should shift nothing, yet its vacuum step lies 0.26 ± 0.05 V from that of the stack with no layer, for an unknown cause. So the zero of these shifts is unsure by about that much, and those from the blank were mostly more negative than the measured ones. This layer's mean shift is negative from the blank and positive from the stack with no layer, so the calculation doesn't show which way it moves a threshold.", "threshold_shift_of_all_cells_V": {"mean": -0.188, "standard_error": 0.069, "cells": 127, "mean_from_the_stack_with_no_layer": 0.077}, "r2SCAN": {"vacuum_step_hafnia_less_silica_eV": -0.387, "slab_gap_eV": 3.628, "highest_filled_state_shares": {"O": 0.95, "Si": 0.0, "Hf": 0.03, "Dy": 0.01, "Ti": 0.01}, "lowest_empty_state_shares": {"O": 0.27, "Si": 0.0, "Hf": 0.09, "Dy": 0.02, "Ti": 0.63}, "threshold_shift_V": -1.028, "largest_force_left_eV_per_angstrom": 0.283, "dopants": {"Dy": {"effective_coordination_number": 4.71, "oxygen_bond_angstrom": 2.241, "share_of_its_oxygens_on_Si": 0.29, "share_of_its_oxygens_on_Hf": 0.52}, "Ti": {"effective_coordination_number": 3.82, "oxygen_bond_angstrom": 1.819, "share_of_its_oxygens_on_Si": 0.0, "share_of_its_oxygens_on_Hf": 0.57}}, "Si_O_Si_bridges": 45, "oxygens_on_one_Si": 6, "O_O_bonds": 0}, "structure_from_the_learned_potentials": {"cell_angstrom": [10.5, 10.5, 29.0], "elements": "O O O O O Si Si O Si Si Si O Si Si O O O Si O Si Si O O Si Si Si O O O O O Si O O O O O O O O Si O O O Si O O O O O O O O Si O O O Si Si O Si Si Si O Si O Si O O O O O Hf O O O Hf O Hf O O O O O O O Hf O O O Hf Hf O O O O Hf O O O O O O Hf Hf O Hf O Hf O O Hf O O Hf Hf O O Hf O Hf O Hf O Hf O Hf O O Hf O Hf O O Hf O O O O O O O Hf Hf Dy O Dy O O O O O O Ti O Ti O Dy O O Dy Dy O O Dy", "tags": "101011000000111100101101001100010011001110100001010111001011010010110110211222221212112212212221212111111112222111222112211211122212121221211211111111111111111111111", "positions_angstrom": [[10.114, 7.398, 10.769], [6.463, 9.793, 5.188], [8.388, 5.925, 12.172], [7.145, 3.904, 5.569], [6.459, 7.793, 11.956], [9.392, 0.753, 8.982], [5.062, 9.721, 6.026], [4.737, 3.018, 6.112], [2.286, 0.317, 6.106], [1.471, 7.931, 7.375], [6.609, 5.971, 8.462], [3.157, 4.156, 7.842], [1.998, 4.733, 12.06], [9.744, 5.912, 11.268], [1.302, 8.111, 8.964], [2.01, 3.119, 12.255], [5.326, 6.929, 8.087], [5.747, 4.28, 6.304], [3.023, 5.302, 13.128], [3.699, 2.698, 7.302], [0.468, 8.686, 10.206], [5.026, 2.12, 11.046], [3.79, 0.089, 5.47], [1.861, 1.984, 13.429], [8.681, 3.822, 6.137], [6.807, 9.943, 8.456], [10.029, 9.958, 9.765], [4.188, 9.076, 11.812], [4.597, 8.189, 5.917], [6.177, 4.528, 7.855], [0.676, 4.201, 8.481], [3.861, 1.796, 9.971], [8.748, 3.639, 7.757], [8.982, 10.395, 5.249], [0.358, 5.184, 12.258], [6.743, 5.947, 10.079], [1.889, 9.407, 6.818], [8.011, 6.479, 7.741], [9.785, 2.184, 9.682], [7.759, 0.666, 8.982], [2.159, 4.108, 9.154], [4.516, 2.015, 8.521], [2.896, 2.34, 14.64], [9.978, 0.842, 7.466], [9.97, 1.032, 5.85], [5.452, 10.163, 7.566], [8.366, 7.775, 5.426], [2.503, 2.683, 9.836], [2.732, 6.909, 7.123], [1.517, 9.147, 11.35], [0.962, 0.732, 5.242], [5.478, 2.122, 13.58], [3.246, 0.325, 10.242], [2.863, 10.016, 11.593], [9.45, 2.54, 5.49], [2.49, 1.681, 6.98], [6.292, 0.026, 12.13], [7.912, 9.303, 5.767], [5.796, 9.161, 11.399], [6.232, 9.238, 9.814], [9.066, 6.73, 6.481], [6.79, 6.207, 11.71], [4.341, 6.862, 6.778], [4.889, 5.607, 5.872], [6.167, 1.677, 12.167], [9.337, 5.275, 5.799], [9.746, 3.678, 9.02], [2.569, 0.536, 12.854], [0.046, 7.358, 6.811], [2.249, 5.113, 10.451], [9.376, 4.776, 10.157], [7.828, 9.237, 7.401], [9.547, 9.418, 22.272], [1.53, 5.97, 19.81], [4.038, 5.92, 20.132], [0.16, 0.669, 21.992], [6.879, 7.668, 23.362], [5.727, 2.418, 23.802], [4.288, 2.417, 22.282], [2.919, 9.41, 23.744], [9.248, 9.621, 20.11], [0.475, 5.919, 23.808], [4.063, 4.215, 18.238], [5.728, 5.922, 23.802], [6.625, 4.076, 18.015], [7.716, 0.428, 15.348], [6.879, 4.169, 23.368], [2.918, 5.913, 23.756], [3.969, 9.448, 20.043], [0.161, 4.167, 21.995], [9.544, 2.419, 22.274], [2.728, 7.613, 19.594], [2.882, 0.667, 21.797], [5.408, 4.167, 21.986], [2.919, 2.409, 23.761], [1.892, 7.261, 17.495], [9.546, 5.919, 22.27], [3.993, 2.414, 20.132], [0.476, 2.416, 23.812], [1.988, 7.617, 14.872], [6.723, 2.403, 19.913], [1.291, 4.056, 18.144], [6.426, 0.768, 18.069], [5.208, 2.479, 18.447], [0.041, 5.713, 18.368], [10.086, 6.126, 16.325], [10.304, 9.682, 18.33], [5.409, 7.665, 21.976], [4.29, 5.915, 22.281], [2.885, 7.655, 21.796], [8.166, 2.422, 23.74], [8.034, 7.674, 19.471], [3.896, 0.76, 18.149], [4.391, 7.603, 18.2], [1.627, 7.664, 23.381], [1.626, 4.164, 23.388], [8.135, 4.168, 21.783], [9.27, 5.773, 20.044], [5.446, 5.779, 18.505], [8.135, 0.673, 21.782], [6.876, 0.669, 23.365], [9.269, 2.452, 20.199], [2.558, 0.635, 19.68], [8.166, 9.419, 23.732], [2.665, 4.177, 19.707], [9.23, 4.032, 18.09], [7.778, 0.61, 19.641], [2.883, 4.156, 21.804], [0.476, 9.416, 23.809], [4.292, 9.415, 22.274], [8.146, 3.852, 14.986], [1.628, 0.665, 23.383], [9.936, 7.656, 18.576], [0.163, 7.669, 21.987], [7.891, 4.14, 19.707], [5.728, 9.418, 23.795], [8.167, 5.922, 23.734], [1.498, 9.267, 19.547], [8.137, 7.666, 21.78], [6.661, 9.266, 19.735], [6.728, 5.861, 20.029], [5.406, 0.669, 21.98], [0.087, 2.478, 18.664], [5.179, 9.63, 18.306], [4.685, 4.265, 14.099], [5.272, 5.791, 15.784], [9.142, 3.297, 13.146], [4.777, 9.43, 16.253], [5.952, 5.248, 12.661], [10.366, 9.246, 16.241], [1.509, 2.417, 20.091], [1.125, 0.796, 18.158], [7.924, 7.904, 15.098], [0.738, 7.559, 16.074], [0.276, 1.98, 13.723], [8.416, 9.376, 15.928], [8.2, 9.229, 17.738], [7.659, 2.271, 16.421], [7.612, 2.35, 12.052], [5.422, 2.443, 16.322], [4.515, 0.943, 15.164], [7.689, 5.924, 15.877], [7.131, 6.833, 17.804], [9.101, 1.105, 18.043], [3.873, 7.471, 15.962]]}, "structure_after_r2SCAN": {"cell_angstrom": [10.5, 10.5, 29.0], "elements": "O O O O O Si Si O Si Si Si O Si Si O O O Si O Si Si O O Si Si Si O O O O O Si O O O O O O O O Si O O O Si O O O O O O O O Si O O O Si Si O Si Si Si O Si O Si O O O O O Hf O O O Hf O Hf O O O O O O O Hf O O O Hf Hf O O O O Hf O O O O O O Hf Hf O Hf O Hf O O Hf O O Hf Hf O O Hf O Hf O Hf O Hf O Hf O O Hf O Hf O O Hf O O O O O O O Hf Hf Dy O Dy O O O O O O Ti O Ti O Dy O O Dy Dy O O Dy", "tags": "101011000000111100101101001100010011001110100001010111001011010010110110211222221212112212212221212111111112222111222112211211122212121221211211111111111111111111111", "positions_angstrom": [[9.92, 7.469, 10.567], [6.463, 9.793, 5.188], [8.343, 6.057, 12.129], [7.145, 3.904, 5.569], [6.224, 7.696, 11.872], [9.351, 0.785, 8.961], [5.062, 9.721, 6.026], [4.737, 3.018, 6.112], [2.286, 0.317, 6.106], [1.471, 7.931, 7.375], [6.609, 5.971, 8.462], [3.157, 4.156, 7.842], [1.902, 4.864, 11.999], [9.686, 6.027, 11.229], [1.295, 8.137, 8.954], [1.496, 3.268, 12.134], [5.326, 6.929, 8.087], [5.747, 4.28, 6.304], [3.017, 5.265, 13.054], [3.699, 2.698, 7.302], [0.381, 8.714, 10.138], [4.923, 1.904, 10.966], [3.79, 0.089, 5.47], [1.686, 2.005, 13.22], [8.681, 3.822, 6.137], [6.807, 9.943, 8.456], [9.969, 9.994, 9.722], [4.077, 9.092, 11.658], [4.597, 8.189, 5.917], [6.177, 4.528, 7.855], [0.676, 4.201, 8.481], [3.767, 1.703, 9.892], [8.748, 3.639, 7.757], [8.982, 10.395, 5.249], [0.394, 5.551, 12.194], [6.748, 5.875, 10.059], [1.889, 9.407, 6.818], [8.011, 6.479, 7.741], [9.773, 2.197, 9.691], [7.721, 0.701, 8.948], [2.165, 4.115, 9.15], [4.516, 2.015, 8.521], [2.758, 2.479, 14.331], [9.978, 0.842, 7.466], [9.97, 1.032, 5.85], [5.452, 10.163, 7.566], [8.366, 7.775, 5.426], [2.482, 2.692, 9.849], [2.732, 6.909, 7.123], [1.386, 9.149, 11.321], [0.962, 0.732, 5.242], [5.489, 2.042, 13.364], [3.058, 0.251, 10.024], [2.748, 10.011, 11.437], [9.45, 2.54, 5.49], [2.49, 1.681, 6.98], [6.275, -0.101, 12.041], [7.912, 9.303, 5.767], [5.699, 9.099, 11.303], [6.234, 9.166, 9.754], [9.066, 6.73, 6.481], [6.737, 6.173, 11.669], [4.341, 6.862, 6.778], [4.889, 5.607, 5.872], [6.156, 1.537, 11.996], [9.337, 5.275, 5.799], [9.745, 3.691, 9.025], [2.544, 0.64, 12.624], [0.046, 7.358, 6.811], [2.273, 5.161, 10.397], [9.394, 4.716, 10.253], [7.828, 9.237, 7.401], [9.441, 9.414, 21.425], [1.43, 5.983, 18.923], [3.94, 5.916, 19.29], [0.054, 0.664, 21.146], [6.773, 7.664, 22.516], [5.621, 2.414, 22.955], [4.182, 2.412, 21.436], [2.813, 9.406, 22.898], [9.172, 9.602, 19.271], [0.369, 5.914, 22.961], [3.982, 4.191, 17.45], [5.622, 5.917, 22.955], [6.541, 4.038, 17.273], [7.82, 0.541, 14.534], [6.774, 4.165, 22.521], [2.812, 5.909, 22.909], [3.895, 9.478, 19.204], [0.055, 4.162, 21.149], [9.439, 2.414, 21.428], [2.644, 7.588, 18.776], [2.776, 0.662, 20.95], [5.302, 4.162, 21.139], [2.813, 2.405, 22.914], [1.812, 7.232, 16.572], [9.44, 5.914, 21.424], [3.878, 2.361, 19.315], [0.37, 2.412, 22.965], [1.841, 7.75, 14.0], [6.68, 2.365, 19.131], [1.213, 4.071, 17.278], [6.319, 0.742, 17.255], [5.153, 2.474, 17.746], [-0.056, 5.699, 17.464], [9.983, 6.119, 15.436], [10.243, 9.68, 17.512], [5.303, 7.66, 21.13], [4.184, 5.91, 21.435], [2.779, 7.65, 20.95], [8.06, 2.418, 22.893], [7.974, 7.632, 18.608], [3.807, 0.74, 17.235], [4.275, 7.596, 17.386], [1.522, 7.66, 22.535], [1.52, 4.159, 22.541], [8.029, 4.164, 20.936], [9.208, 5.775, 19.178], [5.378, 5.774, 17.601], [8.029, 0.668, 20.936], [6.77, 0.665, 22.519], [9.217, 2.479, 19.355], [2.477, 0.641, 18.822], [8.061, 9.415, 22.886], [2.558, 4.201, 18.863], [9.139, 4.015, 17.228], [7.702, 0.567, 18.804], [2.777, 4.152, 20.957], [0.371, 9.412, 22.962], [4.186, 9.41, 21.427], [8.187, 3.804, 14.317], [1.522, 0.66, 22.537], [9.893, 7.651, 17.679], [0.057, 7.665, 21.141], [7.83, 4.156, 18.879], [5.622, 9.414, 22.949], [8.061, 5.918, 22.888], [1.44, 9.255, 18.692], [8.031, 7.662, 20.934], [6.586, 9.214, 18.888], [6.67, 5.904, 19.157], [5.3, 0.664, 21.134], [0.014, 2.482, 17.807], [5.104, 9.562, 17.514], [4.632, 4.075, 14.026], [5.172, 5.78, 15.387], [9.217, 3.056, 12.63], [4.687, 9.329, 15.464], [6.03, 5.2, 12.697], [10.327, 9.306, 15.433], [1.426, 2.425, 19.227], [1.052, 0.793, 17.316], [7.916, 7.993, 14.266], [0.61, 7.598, 15.211], [0.15, 1.696, 13.546], [8.408, 9.455, 15.109], [8.13, 9.257, 16.909], [7.581, 2.278, 15.718], [7.562, 2.2, 11.671], [5.281, 2.545, 15.691], [4.24, 0.895, 14.803], [7.678, 5.965, 14.935], [7.153, 6.79, 16.923], [9.018, 1.101, 17.235], [3.695, 7.42, 15.13]]}, "notes_on_the_results": {"known_limit": "Where our DFT code holds a lanthanide's 4f shell in the core, it uses pslibrary's PAW files with an added f projector. That projector was set by agreement with VASP, so a repeat in VASP isn't wholly independent. "}, "run_times": ["melt and quench of 2 cells with the learned potential PET-MAD, 64 runs (165 atoms): 1,990 to 5,839 s each on 4 vCPUs (AMD EPYC, Intel Xeon).", "r²SCAN relaxation in our DFT code, 128 runs (165 atoms): 114 to 1,464 s each on 16 vCPUs (AMD EPYC, Intel Xeon).", "HSE06 single point in our DFT code, 4 runs (165 atoms): 517 to 882 s each on 16 vCPUs (AMD EPYC)."]}